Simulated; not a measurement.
{"title": "On YF₃(010), Al(CH₃)₃ hands one CH₃ to one Y atom, and leaves with one of the surface's halogen atoms", "sort": "barrier of a ligand exchange", "process": "A model of a step in thermal atomic layer etching. Materials and reagents are varied systematically, so this pair needn't be a known or workable etch.", "equation": "F* + Al(CH₃)₃ → CH₃* + AlF(CH₃)₂", "notation": "A star marks what is bound to the surface. Each gas is the one written molecule, though some would condense or form dimers, as those of Al and Ga do strongly.", "surface": "YF₃(010). The reacting atom is one of the top Y atoms, chosen for its low coordination. It starts with 8 F as neighbours, of which no F is terminal. Only paths that hand the ligand to that atom were searched.", "series": [{"series": "On fluorides and fluorinated surfaces, Al(CH₃)₃ hands one CH₃ to a metal atom, and leaves with one of the surface's halogen atoms", "what_changes": "the surface", "here": "YF₃(010)"}, {"series": "On YF₃(010), a reagent hands one CH₃ to one Y atom, and leaves with one of the surface's halogen atoms", "what_changes": "the reagent", "here": "Al(CH₃)₃"}, {"series": "On YF₃(010), M(CH₃)₃ hands one CH₃ to one Y atom, and leaves with one of the surface's halogen atoms", "what_changes": "the central atom M", "here": "Al"}, {"series": "On YF₃(010), a compound of Al hands one CH₃ to one Y atom, and leaves with one of the surface's halogen atoms", "what_changes": "the ligands that stay", "here": "Al(CH₃)₃"}, {"series": "On YF₃(010), Al(CH₃)₂L hands one L to one Y atom, and leaves with one of the surface's halogen atoms", "what_changes": "the ligand L", "here": "CH₃"}, {"series": "On YF₃(010), Al(CH₃)₃ hands one CH₃ after another to one Y atom", "what_changes": "the number that the atom has already", "here": 0}, {"series": "On YF₃(010), AlL₃ hands one L to one Y atom, and leaves with one of the surface's halogen atoms", "what_changes": "the ligand L", "here": "CH₃"}], "method": {"slab": "The slab was cut from the crystal, at r²SCAN+rVV10's lattice, as a stoichiometric and nonpolar one whose ending the learned potential PET-MAD chose. Both its sides were relaxed in r²SCAN+rVV10 before its lowest atoms were held. For this record DFT relaxed all but the 36 held atoms of the slab's 144 (Y₃₆F₁₀₈), in a periodic cell of 13.02 by 13.46 Å at 71° (1.66 nm²) that is 27.5 Å high.", "dft": "Plane-wave PAW DFT, with a cutoff of 570 eV (around which the plane waves fade out), the Γ point alone, Gaussian smearing of 0.02 eV and a dipole correction. Each gas is one molecule in a box, at the same cutoff. Structures were converged on r²SCAN+rVV10's own forces, to 0.03 eV/Å unless a doubt says otherwise, by our optimiser, in which a learned potential only chooses the next point. Each energy is then a single point with a search for lower electronic states, magnetic ones included. The values in HSE06-D3(BJ), rev-vdW-DF2, RPBE and ωB97M-V are such single points on r²SCAN+rVV10's structures, and not those methods' own minima or saddles. RPBE has no dispersion term, so can put a state that dispersion binds, as it does a large adsorbed molecule, far too high.", "search": "Paths were searched with the potential PET-MAD (PET-MAD-S 1.6, learned from r²SCAN without spin), with D3(BJ) added. From 48 choices of reacting atoms it relaxed 202 poses with the bonds half made, tried to climb from 37 of them to saddles, and drove the bonds from 20 other starts, and found 23 paths, repeats included. The choices were of these sorts: Al goes to a bridging F of the same Y atom; Al goes to a bridging F that isn't bonded to that Y atom. One of the lowest paths was then tried in the DFT run that was kept. Each saddle has a negative curvature in DFT, and was followed down on both sides. A lower path, or another reaction altogether, may exist. Any barrier between the gas and the path's start wasn't searched for in DFT. Where a path's products lie above its saddle, it was ranked mostly by their energy in the potential. The potential also searched for deeper bound states, from about 30 starts in which the ligand had already passed. By the potential, none was deep enough for its rise to the products to exceed the path's largest.", "zero_point_terms": "They are harmonic, from the vibrations of 16 atoms at and around the reacting bonds, with all the others held.", "warnings": "The optimiser's points go through the program's interface for dynamics, which can warn of a trajectory's energy whenever the search jumps to an unrelated structure. A real change of electronic state at a given structure shows against its single point, and is then listed as a doubt."}, "known_errors": ["This sort missed our check against the temperatures at which chlorosilanes begin to exchange Cl for F on fluoride powders, which tests only an order. Over 14 cases, the path's highest point over the free reagent in r²SCAN+rVV10 put 16 of 22 like pairs (73%) in the measured order, where the mark was 75% and chance gives 50%. No other reagent or sort of surface was tested. Si(CH₃)₄, which doesn't react, lay above SiCl₄ on 5 of the 5 fluorides that have both values, where the mark was 5 of 6. No single step's measured barrier was found.", "A search with twice the effort and another seed led DFT to a highest saddle or a product over 0.1 eV lower in 8 of 28 repeated cases (by up to 1.19 eV), and to another sort of outcome in 3. On bare oxides alone, it found a lower one in 4 of 7. A finer k-mesh changed 14 cases' energies by 0.003 eV on average (0.4% of their mean size), and by at most 0.01.", "Molecules and crystals passed our check of the changes between like cases, against measured or tabulated enthalpies, which include the vibrations that these energies lack. r²SCAN+rVV10's mean errors, with their shares of the enthalpies' mean size, were 0.17 eV (5%) for 19 sublimations of halides, 0.10 eV (9%) for 13 gaseous dimers and adducts, 0.31 eV (33%) for 9 gas reactions that each exchange two to four F for Cl (half of it from InF₃ alone) and 0.33 eV (35%) for 4 reactions that form gaseous acetylacetonates. In the first two groups its values mostly lie above the enthalpies. On r²SCAN+rVV10's structures the four shares were 4, 8, 50 and 52% in HSE06-D3(BJ); 11, 10, 39 and 46% in rev-vdW-DF2; 43, 42, 41 and 53% in RPBE; 4, 5, 35 and 24% in ωB97M-V.", "Energies are electronic ones, extrapolated to no smearing, with no zero-point, thermal or entropy terms and no spin–orbit coupling. They hold for this slab and coverage, and the slab's size wasn't varied for this case."], "doubts": ["Some of these results are doubtful; see the notes after them."], "reacting_bonds": {"site_and_mechanism": "Al goes to a bridging F of the same Y atom", "bonds_to_form": ["C150–Y27", "Al145–F128"], "bonds_to_break": ["Al145–C150"], "bonds_free_to_break_or_stay": ["F128–Y27", "F128–Y28"]}, "outcome": "One saddle was found on the path. The step's largest rise is from the path's start to the products apart.", "values": [{"quantity": "barrier", "definition": "The energy of the saddle less that of the path's start.", "eV": {"r²SCAN+rVV10": 1.21, "HSE06-D3(BJ)": 1.2, "rev-vdW-DF2": 1.06, "RPBE": 0.87, "ωB97M-V": 1.18}, "agreement": "The slab's 4 methods with dispersion span 0.15 eV, or 12% of r²SCAN+rVV10's value.", "zero_point_term_to_add_eV": {"r²SCAN+rVV10": -0.01}}, {"quantity": "saddle's energy from the gas", "definition": "The energy of the saddle less that of the reactants apart. It's negative where the saddle lies below the gas's level.", "eV": {"r²SCAN+rVV10": -0.04, "HSE06-D3(BJ)": -0.03, "rev-vdW-DF2": 0.12, "RPBE": 0.93, "ωB97M-V": -0.02}, "agreement": "The slab's 4 methods with dispersion disagree on the sign, and span 0.16 eV. RPBE, without dispersion, has the opposite sign to r²SCAN+rVV10.", "zero_point_term_to_add_eV": {"r²SCAN+rVV10": 0.05}}, {"quantity": "reverse barrier", "definition": "The energy of the saddle less that of the path's end.", "eV": {"r²SCAN+rVV10": 1.1, "HSE06-D3(BJ)": 1.05, "rev-vdW-DF2": 0.92, "RPBE": 0.63, "ωB97M-V": 1.05}, "agreement": "The slab's 4 methods with dispersion span 0.18 eV, or 16% of r²SCAN+rVV10's value.", "zero_point_term_to_add_eV": {"r²SCAN+rVV10": -0.02}}, {"quantity": "largest rise", "definition": "Each method's own largest rise from one state to a later one, between the reactants and the products, among the states that it calculated. In r²SCAN+rVV10 it's from the path's start to the products apart.", "eV": {"r²SCAN+rVV10": 2.04, "HSE06-D3(BJ)": 1.99, "rev-vdW-DF2": 1.7, "RPBE": 0.93, "ωB97M-V": 2.0}, "agreement": "The slab's 4 methods with dispersion span 0.34 eV, or 17% of r²SCAN+rVV10's value.", "zero_point_term_to_add_eV": {"r²SCAN+rVV10": -0.06}}, {"quantity": "adsorption energy", "definition": "The energy of the path's start less that of the reactants apart. It's negative where the gas binds. That state is a chemically bound adduct, with Al145–F128 formed. Only places near the reacting sites were searched.", "eV": {"r²SCAN+rVV10": -1.24, "HSE06-D3(BJ)": -1.23, "rev-vdW-DF2": -0.93, "RPBE": 0.07, "ωB97M-V": -1.2}, "agreement": "The slab's 4 methods with dispersion agree on the sign, and span 0.31 eV, or 25% of r²SCAN+rVV10's value. RPBE, without dispersion, has the opposite sign to r²SCAN+rVV10.", "zero_point_term_to_add_eV": {"r²SCAN+rVV10": 0.06}}, {"quantity": "reaction energy", "definition": "The energy of the products apart less that of the reactants apart. It's negative where the step releases energy. The surface after was relaxed from this path's end, and may not be in its lowest form.", "eV": {"r²SCAN+rVV10": 0.8, "HSE06-D3(BJ)": 0.77, "rev-vdW-DF2": 0.77, "RPBE": 0.9, "ωB97M-V": 0.8}, "agreement": "The slab's 4 methods with dispersion agree on the sign, and span 0.03 eV, or 4% of r²SCAN+rVV10's value. RPBE, without dispersion, has the same sign as r²SCAN+rVV10.", "zero_point_term_to_add_eV": {"r²SCAN+rVV10": 0.0}}, {"quantity": "reaction energy before anything leaves", "definition": "The energy of the path's end less that of the reactants apart.", "eV": {"r²SCAN+rVV10": -1.14, "HSE06-D3(BJ)": -1.08, "rev-vdW-DF2": -0.8, "RPBE": 0.3, "ωB97M-V": -1.07}, "agreement": "The slab's 4 methods with dispersion agree on the sign, and span 0.34 eV, or 30% of r²SCAN+rVV10's value. RPBE, without dispersion, has the opposite sign to r²SCAN+rVV10.", "zero_point_term_to_add_eV": {"r²SCAN+rVV10": 0.07}}, {"quantity": "desorption energy of what leaves", "definition": "The energy of the products apart less that of the path's end. It includes the surface's relaxation afterwards, and no barrier to it was searched for.", "eV": {"r²SCAN+rVV10": 1.94, "HSE06-D3(BJ)": 1.85, "rev-vdW-DF2": 1.57, "RPBE": 0.6, "ωB97M-V": 1.87}, "agreement": "The slab's 4 methods with dispersion agree on the sign, and span 0.37 eV, or 19% of r²SCAN+rVV10's value. RPBE, without dispersion, has the same sign as r²SCAN+rVV10.", "zero_point_term_to_add_eV": {"r²SCAN+rVV10": -0.07}}], "rate_constants": {"about": "log₁₀ of rates in s⁻¹ over one saddle at one site, by harmonic transition-state theory. Each takes its method's energies, and r²SCAN+rVV10's quantum vibrations of the atoms that the zero-point terms cover, with those under 50 cm⁻¹ raised to that. The spread is that of the methods with dispersion. It isn't the whole error, since tunnelling, other paths, anharmonic motion and the other atoms' entropy are left out. None is given where a barrier is too low for the theory, or from a molecule that the method binds by under 3kT. They haven't been checked against measurements, and aren't rates of growth or etching.", "tables": [{"of": "From the gas over the saddle. It's for a free site and an ideal gas at 1 Torr, and holds while adsorbed molecules mostly desorb again. None is given where they would mostly fill the site. The products lie above this saddle, so the whole step can be far slower.", "rates": [{"celsius": 150, "log10_per_second": {"r²SCAN+rVV10": null, "HSE06-D3(BJ)": null, "rev-vdW-DF2": -2.3, "RPBE": -12.0, "ωB97M-V": null}}, {"celsius": 250, "log10_per_second": {"r²SCAN+rVV10": -0.3, "HSE06-D3(BJ)": -0.4, "rev-vdW-DF2": -1.8, "RPBE": -9.6, "ωB97M-V": -0.4}, "spread_in_decades": 1.5}, {"celsius": 350, "log10_per_second": {"r²SCAN+rVV10": -0.2, "HSE06-D3(BJ)": -0.2, "rev-vdW-DF2": -1.5, "RPBE": -8.0, "ωB97M-V": -0.3}, "spread_in_decades": 1.3}]}, {"of": "From the path's start over the saddle. The molecule can desorb instead, so this doesn't rank gases by how readily they react. The products lie above this saddle, so the whole step can be far slower.", "rates": [{"celsius": 150, "log10_per_second": {"r²SCAN+rVV10": -1.2, "HSE06-D3(BJ)": -1.1, "rev-vdW-DF2": 0.6, "RPBE": null, "ωB97M-V": -0.9}, "spread_in_decades": 1.8}, {"celsius": 250, "log10_per_second": {"r²SCAN+rVV10": 1.5, "HSE06-D3(BJ)": 1.6, "rev-vdW-DF2": 3.0, "RPBE": null, "ωB97M-V": 1.8}, "spread_in_decades": 1.5}, {"celsius": 350, "log10_per_second": {"r²SCAN+rVV10": 3.4, "HSE06-D3(BJ)": 3.5, "rev-vdW-DF2": 4.6, "RPBE": null, "ωB97M-V": 3.6}, "spread_in_decades": 1.2}]}, {"of": "Backwards from the path's end over the saddle. The molecule can desorb instead, so this doesn't rank gases by how readily they react.", "rates": [{"celsius": 150, "log10_per_second": {"r²SCAN+rVV10": 0.3, "HSE06-D3(BJ)": 0.9, "rev-vdW-DF2": 2.5, "RPBE": 5.9, "ωB97M-V": 1.0}, "spread_in_decades": 2.2}, {"celsius": 250, "log10_per_second": {"r²SCAN+rVV10": 2.8, "HSE06-D3(BJ)": 3.3, "rev-vdW-DF2": 4.6, "RPBE": 7.4, "ωB97M-V": 3.4}, "spread_in_decades": 1.8}, {"celsius": 350, "log10_per_second": {"r²SCAN+rVV10": 4.6, "HSE06-D3(BJ)": 5.0, "rev-vdW-DF2": 6.1, "RPBE": 8.4, "ωB97M-V": 5.0}, "spread_in_decades": 1.5}]}]}, "notes": ["Where two minima follow each other on the path, the saddle between them wasn't located. They can differ in conformation or in bonding.", "The potential also found a route to the products apart with no saddle, whose top it puts at +0.6 eV, so the gas may be able to leave without crossing this one.", "The bond Al145–F128 is already made at the path's start, so the reagent is chemically bound there, and any barrier to that bond's forming is unknown.", "The first search's path had its top at -0.04 eV from the reactants apart in r²SCAN+rVV10, and a saddle at which none of the step's bonds was clearly changing. So the search was repeated from another seed. That gave a path whose saddles and end reach +0.11 eV, and whose reaction energy is +0.80 eV. It may have had no saddle, or a higher start. It was less sound or not clearly better, so this record gives the first. The first's reaction energy is +0.80 eV."], "states": {"about": "All of these are r²SCAN+rVV10's, unless a key names another method. An atom's number is its place in the cell, and a bonded neighbour is any atom within about 1.3 times the sum of the covalent radii, which at a saddle can be a mere contact. Energies count from the surface before the step, with any arriving gas far away. An imaginary wavenumber is from DFT's curvature along a direction that the optimiser's model gave, so its size is a lower limit. Stiff vibrations are the harmonic ones above 1300 cm⁻¹, of the atoms around the reacting bonds alone. A slab's gap and edges are those of the whole thin slab at its k-points, surface states and underside included, so they aren't the material's own. Where a molecule has no bound empty level, its LUMO is a state of its box. The dipole is the whole cell's, and is positive where its positive end is on top.", "in_order": [{"state": "the surface before the step", "is": "a minimum", "lengths_Å": {"F128–Y27": 2.22, "F128–Y28": 2.22}, "bonded_neighbours_Å": {"Y27": "8 F at 2.22 to 2.46", "Y28": "8 F at 2.22 to 2.46", "F128": "Y28 2.22, Y27 2.22"}, "bader_charges_e": {"Y27": 2.42, "Y28": 2.42, "F128": -0.8}, "gap_eV": {"r²SCAN+rVV10": 7.86, "HSE06-D3(BJ)": 9.2}, "band_edges_from_the_vacuum_eV": {"r²SCAN+rVV10": {"highest_filled": -9.49, "lowest_empty": -1.62}, "HSE06-D3(BJ)": {"highest_filled": -10.59, "lowest_empty": -1.39}}, "dipole_e_Å": 0.0}, {"state": "the arriving gas", "is": "a molecule of AlC₃H₉", "lengths_Å": {"Al145–C150": 1.95}, "bonded_neighbours_Å": {"Al145": "C146 1.95, C150 1.95, C154 1.95", "C150": "H152 1.09, H151 1.09, H153 1.10, Al145 1.95"}, "bader_charges_e": {"Al145": 2.35, "C150": -0.75}, "homo_lumo_gap_eV": {"r²SCAN+rVV10": 5.76, "HSE06-D3(BJ)": 6.42}}, {"state": "the path's start", "is": "a minimum", "energy_eV": -1.24, "lengths_Å": {"C150–Y27": 4.25, "Al145–F128": 1.87, "Al145–C150": 1.96, "F128–Y27": 2.27, "F128–Y28": 2.36}, "bonded_neighbours_Å": {"Y27": "8 F at 2.21 to 2.48", "Y28": "8 F at 2.23 to 2.48", "F128": "Al145 1.87, Y27 2.27, Y28 2.36", "Al145": "F128 1.87, C150 1.96, C154 1.97, C146 1.99", "C150": "H152 1.09, H151 1.10, H153 1.10, Al145 1.96"}, "bader_charges_e": {"Y27": 2.43, "Y28": 2.42, "F128": -0.88, "Al145": 2.42, "C150": -0.72, "sum over the atoms from the gas": 0.08}, "gap_eV": {"r²SCAN+rVV10": 4.62, "HSE06-D3(BJ)": 5.48}, "dipole_e_Å": -0.16}, {"state": "intermediate 1", "is": "a minimum", "energy_eV": -0.7, "lengths_Å": {"C150–Y27": 2.73, "Al145–F128": 1.82, "Al145–C150": 2.02, "F128–Y27": 4.35, "F128–Y28": 2.16}, "other_bonds_since_the_reactants": "Y27–H153 formed"}, {"state": "the saddle", "is": "a saddle", "energy_eV": -0.04, "lengths_Å": {"C150–Y27": 2.53, "Al145–F128": 1.69, "Al145–C150": 3.44, "F128–Y27": 4.88, "F128–Y28": 2.27}, "angles_deg": {"Al145–C150–Y27": 162, "F128–Y27–C150": 25, "C150–Al145–F128": 54, "Y27–F128–Al145": 119, "Y28–F128–Al145": 160}, "imaginary_wavenumber_per_cm": 44, "bonded_neighbours_Å": {"Y27": "F102 2.23, F124 2.25, F57 2.27, F61 2.29, F101 2.32, F95 2.39, F67 2.47, C150 2.53", "Y28": "8 F at 2.27 to 2.43, C150 2.71", "F128": "Al145 1.69, Y28 2.27", "Al145": "F128 1.69, C154 1.93, C146 1.93", "C150": "H153 1.10, H151 1.10, H152 1.11, Y27 2.53, Y28 2.71"}, "bader_charges_e": {"Y27": 2.37, "Y28": 2.4, "F128": -0.89, "Al145": 2.41, "C150": -0.55}, "gap_eV": {"r²SCAN+rVV10": 4.96, "HSE06-D3(BJ)": 5.67}, "dipole_e_Å": 0.46}, {"state": "the path's end", "is": "a minimum", "energy_eV": -1.14, "lengths_Å": {"C150–Y27": 2.5, "Al145–F128": 1.73, "Al145–C150": 4.34, "F128–Y27": 4.91, "F128–Y28": 2.27}, "bonded_neighbours_Å": {"Y27": "F102 2.24, F124 2.25, F57 2.28, F61 2.30, F101 2.32, F95 2.38, F67 2.48, H152 2.44, C150 2.50", "Y28": "8 F at 2.26 to 2.45, C150 2.63", "F128": "Al145 1.73, Y28 2.27", "Al145": "F128 1.73, F131 1.82, C154 1.94, C146 1.95", "C150": "H153 1.10, H151 1.10, H152 1.11, Y27 2.50, Y28 2.63"}, "bader_charges_e": {"Y27": 2.36, "Y28": 2.39, "F128": -0.88, "Al145": 2.48, "C150": -0.57}, "gap_eV": {"r²SCAN+rVV10": 4.86, "HSE06-D3(BJ)": 5.7}, "dipole_e_Å": 0.03, "other_bonds_since_the_reactants": "Y27–H152, Y28–C150 and F131–Al145 formed"}, {"state": "the surface after the step", "is": "a minimum", "lengths_Å": {"C150–Y27": 2.58}, "stiff_vibrations_per_cm": [1428, 1440, 2913, 2953, 3022], "bonded_neighbours_Å": {"Y27": "F124 2.23, F102 2.24, F57 2.28, F61 2.29, F101 2.32, F95 2.38, F67 2.46, C150 2.58", "Y28": "F129 2.24, F98 2.26, F102 2.27, F105 2.27, F109 2.33, F104 2.40, F95 2.43, C150 2.57", "C150": "H153 1.10, H151 1.11, H152 1.11, Y28 2.57, Y27 2.58"}, "bader_charges_e": {"Y27": 2.37, "Y28": 2.37, "C150": -0.56}, "gap_eV": {"r²SCAN+rVV10": 5.07, "HSE06-D3(BJ)": 5.92}, "band_edges_from_the_vacuum_eV": {"r²SCAN+rVV10": {"highest_filled": -6.69, "lowest_empty": -1.62}, "HSE06-D3(BJ)": {"highest_filled": -7.29, "lowest_empty": -1.37}}, "dipole_e_Å": 0.05, "other_bonds_since_the_reactants": "Y28–C150 formed"}, {"state": "the leaving gas", "is": "a molecule of AlC₂H₆F", "lengths_Å": {"Al145–F128": 1.66}, "bonded_neighbours_Å": {"F128": "Al145 1.66", "Al145": "F128 1.66, C154 1.94, C146 1.94"}, "bader_charges_e": {"F128": -0.89, "Al145": 2.41}, "homo_lumo_gap_eV": {"r²SCAN+rVV10": 6.16, "HSE06-D3(BJ)": 6.69}}]}, "structures": {"about": "Positions in Å of the reacting groups and the atoms that hold them, with the vacuum along +z. The minima and saddles are r²SCAN+rVV10's. The slab is periodic in its plane, so two bonded atoms may be printed a cell apart.", "the path's start": "Y27 10.55 5.61 14.06; Y28 9.01 2.33 14.18; F128 9.32 4.30 15.44; F131 5.83 0.99 15.37; Al145 8.80 4.06 17.22; C146 8.31 2.13 17.13; H147 9.13 1.44 17.34; H148 7.61 2.05 17.97; H149 7.70 1.69 16.32; C150 10.46 4.51 18.16; H151 11.30 3.88 17.84; H152 10.38 4.40 19.24; H153 10.76 5.55 17.98; C154 7.28 5.31 17.28; H155 6.97 5.54 18.30; H156 7.52 6.28 16.83; H157 6.37 4.92 16.81", "the saddle": "Y27 10.52 5.58 14.11; Y28 9.05 2.39 14.20; F128 8.04 1.92 16.17; F131 5.77 0.96 15.43; Al145 7.63 2.01 17.81; C146 8.82 0.96 18.91; H147 9.68 0.61 18.34; H148 9.18 1.52 19.78; H149 8.31 0.07 19.31; C150 9.44 4.34 16.03; H151 9.87 3.47 16.55; H152 9.97 5.19 16.50; H153 8.41 4.46 16.38; C154 6.07 3.04 18.29; H155 6.21 3.57 19.24; H156 5.79 3.76 17.53; H157 5.22 2.37 18.42", "the path's end": "Y27 10.52 5.57 14.10; Y28 9.05 2.40 14.27; F128 8.07 1.89 16.25; F131 5.76 1.07 15.53; Al145 6.77 1.09 17.05; C146 7.10 -0.83 17.28; H147 7.54 -1.39 16.45; H148 7.84 -0.96 18.08; H149 6.20 -1.36 17.60; C150 9.41 4.36 15.99; H151 9.80 3.51 16.57; H152 9.94 5.21 16.44; H153 8.38 4.50 16.35; C154 5.91 2.24 18.35; H155 6.55 2.44 19.21; H156 5.64 3.21 17.91; H157 4.99 1.80 18.75"}, "notes_on_the_results": {"doubts": ["Intermediate 1 lies 0.54 eV above the path's start. No path up to it was converged, so a higher saddle may lie there.", "At the saddle none of the step's own bonds is clearly forming or breaking: each is either well beyond a bond's length or little changed by the unstable mode, in which H147 moves most. So it's either a very loose saddle or that of another motion on the way, such as a group's turning. Values that rest on it are this path's, and a better path may lie lower."]}, "run_times": ["search for a molecule's low forms with the learned potential OrbMol-v2, 2 runs (10 to 13 atoms): 18 s each on 8 vCPUs (AMD EPYC).", "search for the step's paths with the learned potential PET-MAD and D3(BJ), 2 runs (157 atoms): 4,033 to 8,446 s each on 16 vCPUs (AMD EPYC).", "r²SCAN+rVV10 relaxation, with the learned potential PET-MAD choosing the steps, 10 runs (144 to 157 atoms): 45 to 464 s each on 16 vCPUs (AMD EPYC, Intel Xeon).", "r²SCAN+rVV10 single point, with a search for lower electronic states, 17 runs (144 to 157 atoms): 117 to 808 s each on 16 vCPUs (AMD EPYC, AMD EPYC 9755, Intel Xeon, Intel Xeon 6975P-C).", "r²SCAN+rVV10 relaxation of a molecule in the DFT code, with the learned potential PET-MAD choosing the steps, 4 runs (10 to 13 atoms): 21 to 71 s each on 8 vCPUs (AMD EPYC, Intel Xeon).", "r²SCAN+rVV10 single point of a molecule in the DFT code, with a search for lower electronic states, 6 runs (10 to 13 atoms): 26 to 68 s each on 8 vCPUs (AMD EPYC, Intel Xeon).", "r²SCAN+rVV10 search for saddles and their ends in the DFT code, with the learned potential PET-MAD choosing the steps, 2 runs (157 atoms): 1,651 to 7,290 s each on 16 vCPUs (AMD EPYC, Intel Xeon).", "rev-vdW-DF2 single point of a molecule in the DFT code, with a search for lower electronic states, 5 runs (10 to 13 atoms): 19 to 66 s each on 8 vCPUs (AMD EPYC, Intel Xeon).", "RPBE single point of a molecule in the DFT code, with a search for lower electronic states, 5 runs (10 to 13 atoms): 11 to 33 s each on 8 vCPUs (AMD EPYC, Intel Xeon).", "HSE06-D3(BJ) single point of a molecule in the DFT code, with a search for lower electronic states, 5 runs (10 to 13 atoms): 29 to 69 s each on 8 vCPUs (AMD EPYC, Intel Xeon).", "ωB97M-V single point of a molecule in the DFT code, with a search for lower electronic states, 3 runs (10 to 13 atoms): 77 to 118 s each on 8 vCPUs (AMD EPYC).", "rev-vdW-DF2 single point, with a search for lower electronic states, 3 runs (144 to 147 atoms): 46 to 126 s each on 16 vCPUs (AMD EPYC).", "RPBE single point, with a search for lower electronic states, 3 runs (144 to 147 atoms): 39 to 53 s each on 16 vCPUs (AMD EPYC).", "HSE06-D3(BJ) single point, with a search for lower electronic states, 3 runs (144 to 147 atoms): 20 to 24 s each on one H200.", "ωB97M-V single point, with a search for lower electronic states, 3 runs (144 to 147 atoms): 43 to 89 s each on one H200.", "rev-vdW-DF2 single points on 4 structures in the DFT code, with a search for lower electronic states, 2 runs (157 atoms): 319 to 923 s each on 16 vCPUs (AMD EPYC, Intel Xeon).", "RPBE single points on 4 structures in the DFT code, with a search for lower electronic states, 2 runs (157 atoms): 344 to 380 s each on 16 vCPUs (AMD EPYC, Intel Xeon).", "HSE06-D3(BJ) single points on 4 structures in the DFT code, with a search for lower electronic states (157 atoms): 4,149 s on 16 vCPUs (Intel Xeon).", "a run of the DFT code that needed more memory (157 atoms): 7,452 s on 16 vCPUs (Intel Xeon).", "ωB97M-V single points on 4 structures in the DFT code, with a search for lower electronic states (157 atoms): 14,893 s on 32 vCPUs (Intel Xeon).", "r²SCAN+rVV10 force constants by finite differences in the DFT code, 9 runs (144 to 157 atoms): 263 to 3,367 s each on 16 vCPUs (AMD EPYC, Intel Xeon).", "r²SCAN+rVV10 force constants by finite differences in the DFT code, 3 runs (10 to 13 atoms): 356 to 549 s each on 8 vCPUs (AMD EPYC, Intel Xeon).", "HSE06-D3(BJ) single points on 4 structures in the DFT code, with a search for lower electronic states (157 atoms): 89 s on one H100.", "ωB97M-V single points on 4 structures in the DFT code, with a search for lower electronic states (157 atoms): 256 s on one H100.", "search for bound states with the learned potential PET-MAD and D3(BJ) (157 atoms): 489 s on 16 vCPUs (AMD EPYC).", "search for low forms with the learned potential PET-MAD and D3(BJ) (147 atoms): 2,642 s on 16 vCPUs (AMD EPYC).", "r²SCAN+rVV10 relaxation of a molecule in the DFT code, with the learned potential OrbMol-v2 choosing the steps, 2 runs (10 to 13 atoms): 20 to 28 s each on 16 vCPUs (AMD EPYC).", "a run of the DFT code that needed more memory, 2 runs (10 to 13 atoms): 31 to 49 s each on 8 vCPUs (AMD EPYC).", "ωB97M-V single point of a molecule in the DFT code, with a search for lower electronic states, 2 runs (10 to 13 atoms): 19 s each on one H200."]}